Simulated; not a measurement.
{"formula": "C12H10Br3N3O2", "space_group": "P-1", "property": "effective masses", "method": {"name": "r²SCAN+rVV10 without spin–orbit coupling or phonons, as the bare bands' conductivity masses, averaged over each edge's carriers at 300 K", "program": "The DFT code and BoltzTraP2 26.3.1"}, "notes": ["A carrier's mass is the harmonic mean over directions.", "The distance to the next band is the least at one k-point, among the states within 0.1 eV of the edge.", "Values are capped at 50 mₑ. A heavier mass is only rough, and the interpolation's noise can make it far too light.", "Coordinates of k are in the reciprocal axes of the conventional cell."], "caution": "The crystal's structure or ground state is in some doubt; see the notes after the results.", "structure": {"cell": {"a": 7.275, "b": 9.707, "c": 10.575, "alpha": 88.63, "beta": 74.32, "gamma": 71.86}, "sites": [["C", "2i", 0.1063, 0.2345, 0.4699], ["C", "2i", 0.1067, 0.1752, 0.3533], ["C", "2i", 0.1855, 0.3475, 0.4696], ["C", "2i", 0.2119, 0.1495, 0.1144], ["C", "2i", 0.2204, 0.2338, 0.0044], ["C", "2i", 0.2364, 0.3484, 0.2358], ["C", "2i", 0.2366, 0.0005, 0.0972], ["C", "2i", 0.2349, 0.1735, 0.8824], ["C", "2i", 0.2409, 0.4085, 0.3516], ["C", "2i", 0.2559, 0.029, 0.8678], ["C", "2i", 0.2554, 0.4323, 0.1176], ["C", "2i", 0.2608, 0.9359, 0.973], ["H", "2i", 0.0387, 0.0924, 0.3496], ["H", "2i", 0.0391, 0.193, 0.5605], ["H", "2i", 0.1919, 0.3936, 0.5602], ["H", "2i", 0.2375, 0.4299, 0.9287], ["H", "2i", 0.2412, 0.2404, 0.7989], ["H", "2i", 0.2836, 0.5063, 0.345], ["H", "2i", 0.2821, 0.7261, 0.0273], ["H", "2i", 0.2887, 0.7537, 0.8664], ["H", "2i", 0.3323, 0.6706, 0.5441], ["H", "2i", 0.4755, 0.6523, 0.4052], ["O", "2i", 0.2795, 0.5516, 0.1203], ["O", "2i", 0.3617, 0.7234, 0.4656], ["N", "2i", 0.1888, 0.2219, 0.2356], ["N", "2i", 0.2276, 0.3732, 0.0127], ["N", "2i", 0.3005, 0.7913, 0.9515], ["Br", "2i", 0.2702, 0.5378, 0.7342], ["Br", "2i", 0.2739, 0.8679, 0.23], ["Br", "2i", 0.3098, 0.9458, 0.6961]], "relaxed_in": "r²SCAN+rVV10", "starting_structure": "a measured one from the Crystallography Open Database"}, "values": {"electron_mass_mₑ": 4.2, "electron_masses_by_direction_mₑ": {"at 6° from [1−1−1]": 1.6, "at 7° from a": 14, "at 10° from [01−1]": 45}, "electron_density_of_states_mass_mₑ": 5.7, "effective_density_of_conduction_states_at_300_K_per_cm3": 3.4e+20, "conduction_bottom_at": "Γ", "distance_to_the_next_conduction_band_eV": 0.11, "hole_mass_mₑ": 8.1, "hole_masses_by_direction_mₑ": {"at 17° from [110]": 4.1, "at 7° from [1−10]": 9.6, "at 9° from the normal to the ab plane": "over 50"}, "hole_density_of_states_mass_mₑ": 7.4, "effective_density_of_valence_states_at_300_K_per_cm3": 5.1e+20, "valence_top_at": "zone-boundary point k = (0.5, 0.5, 0.5)", "distance_to_the_next_valence_band_eV": 0.16}, "ground_state": {"method": "r²SCAN+rVV10", "program": "dft", "energy_above_hull_meV_per_atom": 262, "magnetic_order": "none"}, "notes_on_the_results": {"notes": ["Holes, whose edge lies at the zone-boundary point k = (0.5, 0.5, 0.5): 4.10 mₑ at 17° from [110], 9.56 at 7° from [1−10] and 50 at 9° from the normal to the ab plane, with a harmonic mean of 8.15. Their density-of-states mass, with all bands and valleys, is 7.44 mₑ. At the edge's own wavevector, the next band lies 0.32 eV lower. Among the states within 0.1 eV of the edge, that vertical distance falls to about 0.16 eV.", "The remaining notes are on the crystal's structure and ground state.", "Its volume ends 5% smaller than in the measured structure from which it began. The calculation leaves out thermal and zero-point expansion.", "In our tests on crystals of molecules, so narrow a gap in r²SCAN+rVV10 was typically 25 to 40% narrower than HSE06's, which may itself be too narrow."], "on_the_method": {"known_error": "We have no test on crystals of molecules or on bands as narrow as its electrons' and holes', whose masses depend strongly on the functional, and whose real carriers often hop as small polarons."}}, "run_times": {"this_property": ["r²SCAN+rVV10 single point with band energies, 5 runs (60 atoms, 18 k-points): from 33 s (bands at 46 k-points) to 2.7 min (bands at 320 k-points) on 16 vCPUs, summing to 6.0 min.", "BoltzTraP2, band interpolation and Boltzmann transport (60 atoms, 4 bands, 574 irreducible k-points): 4 s on 4 vCPUs (AMD EPYC).", "Together these used 96 vCPU-minutes."]}}